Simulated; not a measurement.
{"formula": "Pr3Si2S8Br", "space_group": "C2/c", "property": "band gap under pressure", "method": {"name": "r²SCAN, from cells of slightly less and more volume with the shape and atoms relaxed, at 0 K", "program": "our DFT code", "known_error": "In our tests of r²SCAN on nine mostly stiff crystals without moments, the gap's dE/d ln V was on average 1.0 eV from the measured one and its dE/dP 7 meV per GPa, though a soft crystal's error per GPa can be many times that; none of those tests used our PAW files with 4f in the core."}, "notes": ["With 4f held in the core, the band edges are those of the other electrons, and the real crystal may have a 4f level between them.", "The remaining notes are on the crystal's structure and ground state.", "Pr is calculated as trivalent, with its 4f electrons held in the core, so their moment and levels are left out. Its PAW file is pslibrary's, regenerated with an added f projector that was set by agreement with VASP.", "The gap in r²SCAN is usually too narrow, but the 4f levels that are left out, above all Pr's and Tb's, can really lie inside a wide gap, and make the real one narrower still."], "caution": "Some of these results are doubtful; see the notes after them.", "values": {"gap_slope_with_pressure_meV_per_GPa": -15.9, "gap_slope_with_log_volume_eV": 0.79, "least_direct_gap_slope_with_log_volume_eV": 1.17, "hydrostatic_bulk_modulus_GPa": 49.5}, "structure": {"cell": {"a": 15.831, "b": 7.786, "c": 11.005, "beta": 97.21}, "sites": [["Pr", "4e", 0, 0.1073, 0.25], ["Pr", "8f", 0.1952, 0.379, 0.6844], ["Si", "8f", 0.1602, 0.034, 0.0305], ["S", "8f", 0.0668, 0.1546, 0.5495], ["S", "8f", 0.1459, 0.2467, 0.1448], ["S", "8f", 0.1487, 0.0946, 0.842], ["S", "8f", 0.2169, 0.4287, 0.4155], ["Br", "4e", 0, 0.5047, 0.25]], "relaxed_in": "r²SCAN", "starting_structure": "a measured one from the Crystallography Open Database"}, "ground_state": {"method": "r²SCAN", "program": "our DFT code", "energy_above_hull_meV_per_atom": 0, "band_gap_eV": 3.11, "magnetic_order_without_4f_moments": "none"}, "notes_on_the_results": {"notes": ["With 2% less and more volume (steps of 0.02 in ln V), and the shape and atoms relaxed, the pressure changes by +1.06 and −0.91 GPa, which is a bulk modulus of 49.5 GPa. Each 1% of volume changes a by 0.37%, b by 0.25% and c by 0.33%, and the angles too.", "The r²SCAN gap changes by −18 meV when squeezed and by +14 meV when stretched, so dE/d ln V is 0.79 eV and dE/dP is −15.9 meV per GPa.", "The least direct gap changes by −26 meV when squeezed and by +21 meV when stretched, so its dE/d ln V is 1.17 eV and its dE/dP is −23.7 meV per GPa.", "A slope of under 1 eV in the volume is within the method's error, so even its sign is unsure."]}, "run_times": {"this_property": ["Our DFT code, r²SCAN relaxation in a fixed cell, 9 runs (28 atoms, 64 k-points): from 26 s (3 steps) to 52 s (5 steps) on 16 vCPUs (AMD EPYC), summing to 5.2 min.", "Our DFT code, r²SCAN single point with band energies, 3 runs (28 atoms, 18 k-points, bands at 31 k-points): 15 to 16 s each on 16 vCPUs (AMD EPYC), summing to 47 s.", "Together these used 96 vCPU-minutes."]}}